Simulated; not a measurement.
{"step": "cyclo[CH2CH2CH2CH2CH2CH]* → cyclo[CH2CH2CH2CH2CHCH]* + H*", "face": "Mo(110)", "about": "Part of a network of reactions for the thermal atomic layer deposition of Mo on itself. The slab was cut from the crystal at rev-vdW-DF2's lattice (a = 3.149 Å), and is 6.7 Å thick, with its lowest 50% of atoms held. In rev-vdW-DF2's tests of this slab with Cl, CO and an adatom, a finer k-mesh than the energies' moved an energy of adsorption by up to 0.03 eV (1.5%), a wider cell (where the site was the same) by 0.02 eV (0.8%), and more held layers by 0.02 eV (0.9%), where the percentages are of those energies' mean size. ", "method": "Plane-wave PAW DFT in our DFT code. rev-vdW-DF2 made the structures and vibrations, from starts that learned potentials proposed, and r²SCAN+rVV10, optB88-vdW and RPBE are single points on those structures. optB88-vdW is close kin to rev-vdW-DF2, so their agreement shows little, and RPBE has no dispersion, so it binds large fragments too weakly. A star marks what is adsorbed. Each fragment is alone in its cell on a clean face, where a film that grows is crowded and rough. Energies are electronic, with no zero-point energy unless they say so. The slab is Mo64, with its lowest 32 atoms held, in a cell of 1.12 nm² by 25 Å, with a dipole correction. Its k-mesh is 2×2 shifted for structures and 3×3 for energies, which are extrapolated from a Gaussian smearing of 0.2 eV. Each energy had a search for lower electronic states. rev-vdW-DF2's also tested for a magnet, and the other methods have spin only where it found one. Wavenumbers are with the slab held still, so by the reduced mass the stretch of a bond to one of its atoms is too low, by up to about half where that atom is much the lighter. Reactants and products are each at their lowest found, and apart, from runs that aren't among those timed here. Atoms count as bonded within 1.22 times the sum of their covalent radii plus 0.1 Å, and hollows of different stacking aren't told apart.", "search": "The learned potential PET-MAD began 18 scans and 40 guesses with the bonds half made, and refined the lowest, which it also tried at 24 other places. Another learned potential climbed from 32 copies of the lowest tops. DFT tried 4 of the lowest paths, and a lower one may exist. Moves between sites and conformers are taken to be faster than the step. One calculator jumped between all these structures, which is the likely cause of any warning on its trajectory's energy.", "known_errors": ["Against 15 barriers of small molecules on Ru, Rh, Ir and NiAl, derived from measurements (three are those of functionals that match molecular beams, one of them RPBE), the mean absolute error was 0.41 eV (46% of the mean size) in rev-vdW-DF2, 0.50 (55%) in r²SCAN+rVV10, 0.35 (39%) in optB88-vdW and 0.16 (18%) in RPBE. On average rev-vdW-DF2 put the 7 from the gas 0.56 eV (77%) too low, the 5 splittings on the surface 0.29 eV (31%) too low and the 3 recombinations 0.28 eV (22%) too high. In rev-vdW-DF2, 29 differences between them of over 0.2 eV (0.87 on average) were 58% off, and 86% had the right sign. So rev-vdW-DF2 missed our pass mark (0.2 eV and 25%, with differences under 50% off and 85% right in sign). RPBE met it. Trends between faces are barely tested. No measured case had a halogen, a precursor or a large ligand, or was on Mo or a silicide.", "A random 162 steps were searched again on PET-MAD alone, about three times as hard and from another seed. In rev-vdW-DF2 its top was over 0.1 eV lower (about 14% of a typical barrier) in 24, and that much higher in 11. Only 10 of the lower ones were converged saddles that lead to the products, and those were at most 0.5 eV lower.", "As a test of the program alone, VASP made r²SCAN+rVV10 single points on the same structures for 1099 steps of smaller fragments without spin. Its barriers differed from our DFT code's by a mean 0.004 eV (0.6% of their mean size), and by at most 0.03."], "outcome": "The top is a saddle that was converged on DFT's forces, with a negative curvature along its mode. DFT relaxations from its two sides gave the structures before and after it. Those could stop at 0.05 eV/Å, so either may be a shelf and no true minimum.", "top_above_the_reactants_eV": {"rev-vdW-DF2": 0.21, "r²SCAN+rVV10": 0.17, "optB88-vdW": 0.34, "RPBE": 0.47, "range": "0.30 eV, 101% of their mean size (0.17 eV without RPBE)"}, "reaction_energy_eV": {"rev-vdW-DF2": -0.76, "r²SCAN+rVV10": -0.88, "optB88-vdW": -0.62, "RPBE": -0.41, "range": "0.47 eV, 70% of their mean size (0.26 eV without RPBE)", "signs": "agree"}, "rates": {"about": "By transition-state theory, at kT/h over the highest in free energy of the top and the two sides, with no tunnelling, diffusion or count of equivalent paths. Where two fragments meet, a constant is per site, and is to be multiplied by both coverages. The adsorbate's atoms vibrate harmonically on a rigid slab, with imaginary modes and those under 50 cm⁻¹ raised to that, which understates the entropy of what is loosely bound.", "°C": [200, 300, 400], "forward": {"rev-vdW-DF2_zero_point_change_to_the_top_eV": -0.16, "rev-vdW-DF2_prefactor_over_the_top_at_300_°C_per_s": "2.7e+12", "log10_rate_constant_per_s": {"rev-vdW-DF2": [11.9, 12.0, 12.1], "r²SCAN+rVV10": [12.3, 12.3, 12.4], "optB88-vdW": [10.5, 10.9, 11.2], "RPBE": [9.1, 9.7, 10.2], "range": [3.2, 2.6, 2.2], "range_without_RPBE": [1.8, 1.4, 1.2]}}, "backward": {"rev-vdW-DF2_zero_point_change_to_the_top_eV": 0.02, "rev-vdW-DF2_prefactor_over_the_top_at_300_°C_per_s": "1.3e+13", "log10_rate_constant_per_s": {"rev-vdW-DF2": [2.5, 4.4, 5.8], "r²SCAN+rVV10": [1.7, 3.7, 5.2], "optB88-vdW": [2.6, 4.5, 5.8], "RPBE": [3.5, 5.2, 6.4], "range": [1.8, 1.5, 1.2], "range_without_RPBE": [0.9, 0.8, 0.6]}}}, "in_rev-vdW-DF2": {"apart": {"cyclo[CH2CH2CH2CH2CH2CH]*": "C to 2 Mo; H to 1 Mo (×2)", "cyclo[CH2CH2CH2CH2CHCH]*": "C to 2 Mo; H to 1 Mo (×3); C to 3 Mo; C to 1 Mo", "H*": "H to 3 Mo"}, "along_the_path": {"before": {"eV_against_the_top_on_the_structures_mesh": -0.17, "parting_C3–H4_Å": 1.17, "bonded": "C to 3 Mo; H to 1 Mo (×3); C to 1 Mo (×2)"}, "top": {"eV_against_the_top_on_the_structures_mesh": 0.0, "parting_C3–H4_Å": 1.5, "bonded": "C to 3 Mo; H to 1 Mo (×3); C to 1 Mo (×2)"}, "after": {"eV_against_the_top_on_the_structures_mesh": -0.91, "parting_C3–H4_Å": 2.77, "bonded": "C to 3 Mo; H to 1 Mo (×3); C to 2 Mo; H to 3 Mo; C to 1 Mo"}}, "at_the_top": {"bonds_to_the_slab_Å": {"C1–Mo(s)": [2.39, 2.4, 2.56], "H2–Mo(s)": [2.06], "C3–Mo(s)": [2.33], "H4–Mo(s)": [1.81], "C15–Mo(s)": [2.57], "H16–Mo(s)": [2.03]}, "own_bonds_Å": {"C1–H2": 1.15, "C1–C3": 1.51, "C3–C6": 1.53, "C6–C9": 1.53, "C9–C12": 1.52, "C1–C15": 1.54, "C12–C15": 1.53, "C15–H16": 1.16}, "bader_charge_e": -0.65, "bader_charges_e": {"C1": -0.36, "C3": -0.14, "C6": 0.05, "C9": 0.05, "C12": 0.05, "C15": -0.02}, "work_function_eV": {"clean": 4.84, "with_it": 3.91}, "d_band_centre_of_the_bonded_atoms_when_clean_eV": -0.21, "largest_move_of_a_slab_atom_Å": 0.14, "wavenumbers_cm-1": "886i 60 78 120 136 176 225 323 349 428 443 456 568 631 756 766 853 858 879 945 1015 1024 1056 1071 1088 1122 1159 1185 1218 1236 1267 1275 1301 1314 1315 1329 1424 1434 1438 1507 1679 2299 2382 2895 2903 2922 2927 2936 2969 2971 2976", "structure_Å": "C1 0.00 0.00 1.89; H2 0.19 1.13 1.99; C3 -1.41 -0.21 2.38; H4 -2.57 -0.44 1.47; H5 -1.85 0.75 2.69; C6 -1.69 -1.31 3.41; H7 -2.63 -1.07 3.93; H8 -1.86 -2.27 2.88; C9 -0.52 -1.49 4.37; H10 -0.76 -2.28 5.10; H11 -0.35 -0.56 4.95; C12 0.72 -1.85 3.57; H13 0.51 -2.76 2.98; H14 1.57 -2.10 4.23; C15 1.14 -0.72 2.64; H16 1.96 -1.18 1.97; H17 1.71 0.05 3.18; Mo(s) -1.40 -0.83 0.13; Mo(s) 1.30 -0.85 0.08; Mo(s) 0.36 1.72 0.02"}}, "run_times": ["a search for a fragment's poses with the learned potential PET-MAD (81 atoms): 234 s on 16 vCPUs (AMD EPYC).", "a search for a step's saddles with the learned potential PET-MAD (81 atoms): 666 s on 16 vCPUs (AMD EPYC).", "rev-vdW-DF2 search for a saddle and its ends in our DFT code, with the learned potential PET-MAD choosing the steps, 2 runs (81 atoms): 317 to 680 s each on 16 vCPUs (AMD EPYC).", "rev-vdW-DF2 relaxation of a slab in our DFT code (64 atoms): 29 s on 16 vCPUs (AMD EPYC).", "rev-vdW-DF2 single point on a slab in our DFT code, with a search for lower electronic states, 3 runs (64 to 81 atoms): 20 to 281 s each on 16 vCPUs (AMD EPYC).", "r²SCAN+rVV10 single point on a slab in our DFT code, with a search for lower electronic states, 2 runs (64 to 81 atoms): 166 to 198 s each on 16 vCPUs (AMD EPYC).", "optB88-vdW single point on a slab in our DFT code, with a search for lower electronic states, 2 runs (64 to 81 atoms): 41 to 51 s each on 16 vCPUs (AMD EPYC).", "RPBE single point on a slab in our DFT code, with a search for lower electronic states, 2 runs (64 to 81 atoms): 34 to 45 s each on 16 vCPUs (AMD EPYC).", "searches for saddles and their ends with a learned potential, and not DFT (81 atoms): 13 s on one shared H100.", "rev-vdW-DF2 force constants of an adsorbate by finite differences in our DFT code, 3 runs (81 atoms): 545 to 603 s each on 16 vCPUs (AMD EPYC)."]}